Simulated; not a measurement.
{"step": "CH3CHC* → CH2CHC* + H*", "face": "Ni₂Al₃(10-11)", "about": "Part of a network of reactions for the thermal atomic layer deposition of Ni2Al3 on itself. The slab was cut from the crystal at rev-vdW-DF2's lattice (a = 4.023, c = 4.895 Å), and is 8.5 Å thick, with its lowest 56% of atoms held and Al outermost. In rev-vdW-DF2 it had the lowest surface energy of 27 endings of 9 low-index faces that aren't polar, each in its smallest cell, at chemical potentials midway between those of the film's equilibria with its two neighbouring solids. In rev-vdW-DF2's tests of this slab with Cl, CO and an adatom, a finer k-mesh than the energies' moved an energy of adsorption by up to 0.01 eV (0.9%), a wider cell (where the site was the same) by 0.01 eV (0.9%), and more held layers by 0.04 eV (2.9%), where the percentages are of those energies' mean size.", "method": "Plane-wave PAW DFT in our DFT code. rev-vdW-DF2 made the structures and vibrations, from starts that learned potentials proposed, and r²SCAN+rVV10, optB88-vdW and RPBE are single points on those structures. optB88-vdW is close kin to rev-vdW-DF2, so their agreement shows little, and RPBE has no dispersion, so it binds large fragments too weakly. A star marks what is adsorbed. Each fragment is alone in its cell on a clean face, where a film that grows is crowded and rough. Energies are electronic, with no zero-point energy unless they say so. The slab is Al60Ni30, with its lowest 50 atoms held, in a cell of 1.21 nm² by 25 Å, with a dipole correction. Its k-mesh is 2×2 shifted for structures and 3×3 for energies, which are extrapolated from a Gaussian smearing of 0.2 eV. Each energy had a search for lower electronic states. rev-vdW-DF2's also tested for a magnet, and the other methods have spin only where it found one. Wavenumbers are with the slab held still, so by the reduced mass the stretch of a bond to one of its atoms is too low, by up to about half where that atom is much the lighter. Reactants and products are each at their lowest found, and apart, from runs that aren't among those timed here. Atoms count as bonded within 1.22 times the sum of their covalent radii plus 0.1 Å, and hollows of different stacking aren't told apart.", "search": "The learned potential PET-MAD began 18 scans and 40 guesses with the bonds half made, and refined the lowest, which it also tried at 24 other places. Another learned potential climbed from 32 copies of the lowest tops. DFT tried 3 of the lowest paths, and a lower one may exist. Moves between sites and conformers are taken to be faster than the step. One calculator jumped between all these structures, which is the likely cause of any warning on its trajectory's energy.", "known_errors": ["Against 15 barriers of small molecules on Ru, Rh, Ir and NiAl, derived from measurements (three are those of functionals that match molecular beams, one of them RPBE), the mean absolute error was 0.41 eV (46% of the mean size) in rev-vdW-DF2, 0.50 (55%) in r²SCAN+rVV10, 0.35 (39%) in optB88-vdW and 0.16 (18%) in RPBE. On average rev-vdW-DF2 put the 7 from the gas 0.56 eV (77%) too low, the 5 splittings on the surface 0.29 eV (31%) too low and the 3 recombinations 0.28 eV (22%) too high. In rev-vdW-DF2, 29 differences between them of over 0.2 eV (0.87 on average) were 58% off, and 86% had the right sign. So rev-vdW-DF2 missed our pass mark (0.2 eV and 25%, with differences under 50% off and 85% right in sign). RPBE met it. Trends between faces are barely tested. No measured case had a halogen, a precursor or a large ligand, or was on Mo or a silicide.", "A random 162 steps were searched again on PET-MAD alone, about three times as hard and from another seed. In rev-vdW-DF2 its top was over 0.1 eV lower (about 14% of a typical barrier) in 24, and that much higher in 11. Only 10 of the lower ones were converged saddles that lead to the products, and those were at most 0.5 eV lower.", "As a test of the program alone, VASP made r²SCAN+rVV10 single points on the same structures for 1099 steps of smaller fragments without spin. Its barriers differed from our DFT code's by a mean 0.004 eV (0.6% of their mean size), and by at most 0.03."], "outcome": "The top is a saddle that was converged on DFT's forces, with a negative curvature along its mode. DFT relaxations from its two sides gave the structures before and after it. Those could stop at 0.05 eV/Å, so either may be a shelf and no true minimum.", "top_above_the_reactants_eV": {"rev-vdW-DF2": 1.08, "r²SCAN+rVV10": 1.12, "optB88-vdW": 1.1, "RPBE": 1.18, "range": "0.10 eV, 9% of their mean size (0.04 eV without RPBE)"}, "reaction_energy_eV": {"rev-vdW-DF2": 0.05, "r²SCAN+rVV10": 0.03, "optB88-vdW": 0.0, "RPBE": 0.11, "range": "0.11 eV, of values near zero (0.05 eV without RPBE)", "signs": "too near zero to tell"}, "rates": {"about": "By transition-state theory, at kT/h over the highest in free energy of the top and the two sides, with no tunnelling, diffusion or count of equivalent paths. Where two fragments meet, a constant is per site, and is to be multiplied by both coverages. The adsorbate's atoms vibrate harmonically on a rigid slab, with imaginary modes and those under 50 cm⁻¹ raised to that, which understates the entropy of what is loosely bound.", "°C": [200, 300, 400], "forward": {"rev-vdW-DF2_zero_point_change_to_the_top_eV": -0.17, "rev-vdW-DF2_prefactor_over_the_top_at_300_°C_per_s": "3.9e+12", "log10_rate_constant_per_s": {"rev-vdW-DF2": [2.8, 4.6, 5.8], "r²SCAN+rVV10": [2.3, 4.2, 5.5], "optB88-vdW": [2.6, 4.4, 5.6], "RPBE": [1.7, 3.7, 5.0], "range": [1.1, 0.9, 0.8], "range_without_RPBE": [0.5, 0.4, 0.3]}}, "backward": {"rev-vdW-DF2_zero_point_change_to_the_top_eV": -0.02, "rev-vdW-DF2_prefactor_over_the_top_at_300_°C_per_s": "4.4e+12", "log10_rate_constant_per_s": {"rev-vdW-DF2": [1.8, 3.7, 5.1], "r²SCAN+rVV10": [1.2, 3.2, 4.6], "optB88-vdW": [1.1, 3.1, 4.6], "RPBE": [1.4, 3.4, 4.8], "range": [0.7, 0.6, 0.5], "range_without_RPBE": [0.7, 0.6, 0.5]}}}, "in_rev-vdW-DF2": {"apart": {"CH3CHC*": "C to 4 Al; C to 1 Al", "CH2CHC*": "C to 3 Al; C to 1 Al", "H*": "H to 1 Al"}, "along_the_path": {"before": {"eV_against_the_top_on_the_structures_mesh": -1.07, "parting_C4–H6_Å": 1.11, "bonded": "C to 4 Al; C to 1 Al"}, "top": {"eV_against_the_top_on_the_structures_mesh": 0.0, "parting_C4–H6_Å": 1.55, "bonded": "C to 4 Al; C to 1 Al; H to 1 Al"}, "after": {"eV_against_the_top_on_the_structures_mesh": -0.89, "parting_C4–H6_Å": 3.45, "bonded": "C to 4 Al; H to 1 Al"}}, "at_the_top": {"bonds_to_the_slab_Å": {"C1–Al(s)": [2.07, 2.08, 2.09, 2.14], "C2–Al(s)": [2.2], "H6–Al(s)": [1.84]}, "own_bonds_Å": {"C1–C2": 1.5, "C2–H3": 1.1, "C2–C4": 1.42, "C4–H5": 1.1, "C4–H7": 1.09}, "bader_charge_e": -2.78, "bader_charges_e": {"C1": -2.08, "C2": -0.29, "H3": 0.01, "C4": -0.06, "H5": 0.02, "H6": -0.43, "H7": 0.04}, "work_function_eV": {"clean": 3.87, "with_it": 3.76}, "largest_move_of_a_slab_atom_Å": 0.34, "wavenumbers_cm-1": "1086i 145 224 279 316 365 452 517 578 755 869 902 1008 1120 1181 1277 1340 1422 2976 2977 3082", "structure_Å": "C1 0.00 0.00 0.90; C2 0.55 0.87 1.99; H3 1.52 0.58 2.44; C4 -0.02 2.05 2.53; H5 -1.11 2.17 2.46; H6 0.19 3.38 1.76; H7 0.43 2.44 3.44; Al(s) -1.61 0.89 -0.08; Al(s) 1.61 -1.05 -0.06; Al(s) 1.01 1.55 -0.05; Al(s) -0.95 -1.66 0.12; Al(s) 0.32 4.40 0.24"}}, "run_times": ["a search for a fragment's poses with the learned potential PET-MAD (97 atoms): 539 s on 16 vCPUs (AMD EPYC).", "a search for a step's saddles with the learned potential PET-MAD (97 atoms): 2,178 s on 16 vCPUs (Intel Xeon).", "rev-vdW-DF2 search for a saddle and its ends in our DFT code, with the learned potential PET-MAD choosing the steps (97 atoms): 1,036 s on 16 vCPUs (Intel Xeon).", "rev-vdW-DF2 relaxation of a slab in our DFT code (90 atoms): 31 s on 16 vCPUs (AMD EPYC).", "rev-vdW-DF2 single point on a slab in our DFT code, with a search for lower electronic states, 3 runs (90 to 97 atoms): 43 to 650 s each on 16 vCPUs (Intel Xeon).", "r²SCAN+rVV10 single point on a slab in our DFT code, with a search for lower electronic states, 2 runs (90 to 97 atoms): 135 to 464 s each on 16 vCPUs (AMD EPYC, Intel Xeon).", "optB88-vdW single point on a slab in our DFT code, with a search for lower electronic states, 2 runs (90 to 97 atoms): 32 to 167 s each on 16 vCPUs (AMD EPYC, Intel Xeon).", "RPBE single point on a slab in our DFT code, with a search for lower electronic states, 2 runs (90 to 97 atoms): 37 to 42 s each on 16 vCPUs (AMD EPYC, Intel Xeon).", "searches for saddles and their ends with a learned potential, and not DFT (97 atoms): 17 s on one shared H100.", "rev-vdW-DF2 force constants of an adsorbate by finite differences in our DFT code, 2 runs (97 atoms): 505 to 788 s each on 16 vCPUs (Intel Xeon)."]}